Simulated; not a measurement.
{"formula": "Na3CeHo2S6", "space_group": "C2/m", "property": "relaxed structure and formation energy", "method": {"name": "r²SCAN", "program": "our DFT code", "known_error": "On compounds of trivalent lanthanides with 4f in the core in our tests, it missed measured volumes by 1.5% and five formation enthalpies by 0.1 eV per atom on average. Its competing phases and elements may have used any of our builds. Put on one zero, their energies agreed within 0.13 meV per atom in nine of ten, but about one magnetic run in fifty ended in another state."}, "notes": ["A learned potential took the relaxation's first steps, and DFT finished it. No distortion of lower symmetry was looked for, except any that an order of spins or orbitals brings, so the crystal may be unstable against one.", "The hull is built from a list of measured and predicted phases of these elements, in the same method. Most of those were relaxed by a learned potential and then loosely by DFT, which in a few left the potential's cell as it was.", "A label such as Na1 counts that element's sites, in the structure's order.", "The formation energy is relative to bcc Na, fcc Ce, hcp Ho (taken without spin, though weak 5d moments would lower that metal by about 20 meV per atom in r²SCAN with 4f frozen) and orthorhombic S₈.", "Our list of phases has no other structure of this formula, so none was compared.", "Ho is calculated as trivalent, with its 4f electrons held in the core, so their moment and levels are left out. Its PAW file is pslibrary's, regenerated with an added f projector that was set by agreement with VASP.", "Holding 4f in the core leaves false steps in formation energy from one lanthanide to the next. The energy above the hull mostly cancels these steps. r²SCAN leaves the 4f electron of trivalent Ce at the Fermi level, which can make an insulator a metal. A partly filled 4f shell has several states in r²SCAN, and a calculation can end in one that is up to 0.1 eV per atom above the lowest. A frozen 4f shell overstates the lanthanides' contraction. In our r²SCAN tests against measured cells, insulators' volumes were typically 2% too large with Pr or Nd and 1 to 2% too small with Dy to Tm, against 0.5% too large with Y, La or Lu.", "Its gap is called direct or indirect in the zone of the magnetic cell, which is twice as large as the crystal's primitive cell and folds its bands.", "r²SCAN can choose the wrong magnetic order, or give one to a crystal that really has none.", "The moment on Ce is the spin alone, without the orbital moment, which opposes the spin and is usually larger."], "caution": "Some of these results are doubtful; see the notes after them.", "values": {"formation_energy_eV_per_atom": -2.127, "energy_above_hull_meV_per_atom": 6, "band_gap_eV": 0.84, "gap_is_direct": true, "least_direct_gap_eV": 0.84, "density_g_per_cm3": 4.36, "volume_Å3_per_atom": 23.19, "magnetic_order_without_the_4f_moments_of_Ho": "antiferromagnetic", "kind_of_order_is_decided_in_this_method": true, "net_moment_without_the_4f_moments_of_Ho_μB_per_formula_unit": 0.0, "dimensions_of_bonding": 3, "is_polar": false, "nearest_neighbours_Å": {"Ho–S": 2.74, "Ce–S": 2.84, "Na–S": 2.87}, "neighbours": {"Na1": "6 S (2 at 2.87 and 4 at 2.97 Å) [NaS₆ octahedron, angles 85 to 95°]", "Na2": "6 S (2 at 2.88, 2 at 2.96 and 2 at 2.97 Å) [NaS₆ octahedron, angles 85 to 95°]", "Ce": "6 S at 2.84 Å [CeS₆ octahedron, angles 86 to 94°]", "Ho": "6 S (4 at 2.74 and 2 at 2.75 Å) [HoS₆ octahedron, angles 86 to 92°]", "S1": "2 Ho at 2.75 Å, 1 Ce at 2.84 Å and 3 Na (1 at 2.87 and 2 at 2.96 Å)", "S2": "2 Ho at 2.74 Å, 1 Ce at 2.84 Å and 3 Na (1 at 2.88 and 2 at 2.97 Å)"}, "lowest_mixture_of_other_formulas": [{"formula": "NaHoS2", "space_group": "R-3m", "share_of_atoms": 0.667, "formation_energy_eV_per_atom": -2.152, "structure_is_from": "the Materials Project"}, {"formula": "NaCeS2", "space_group": "R-3m", "share_of_atoms": 0.333, "formation_energy_eV_per_atom": -2.094, "structure_is_from": "the Materials Project"}], "energy_above_that_mixture_meV_per_atom": 6}, "structure": {"cell": {"a": 6.968, "b": 12.071, "c": 7.014, "beta": 109.37}, "sites": [["Na", "2a", 0, 0, 0], ["Na", "4g", 0, 0.3338, 0], ["Ce", "2d", 0, 0.5, 0.5], ["Ho", "4h", 0, 0.1668, 0.5], ["S", "4i", 0.2321, 0, 0.7302], ["S", "8j", 0.2488, 0.3277, 0.729]], "relaxed_in": "r²SCAN", "before_relaxation": {"source": "a calculated one from the Alexandria database", "space_group": "C2/m", "cell": {"a": 6.978, "b": 12.087, "c": 7.062, "beta": 109.24}, "sites": [["Na", "2a", 0, 0, 0], ["Na", "4g", 0, 0.3333, 0], ["Ce", "2d", 0, 0.5, 0.5], ["Ho", "4h", 0, 0.1667, 0.5], ["S", "4i", 0.2337, 0, 0.7286], ["S", "8j", 0.2471, 0.3288, 0.7277]]}}, "notes_on_the_results": {"notes": ["Through its 6 S, each Na shares edges with 6 Na, 2 Ce and 4 Ho, and corners with 2 Ce and 4 Ho. Through its 6 S, Ce shares edges with 6 Na and 6 Ho, and corners with 6 Na. Through its 6 S, Ho shares edges with 6 Na, 3 Ce and 3 Ho, and corners with 6 Na.", "Beside the open 4f shell of trivalent Ce, the gap in r²SCAN usually opens at the 4f levels, and one of this size was typically a third of HSE06's in our tests."]}, "run_times": {"relaxation_and_ground_state": ["The learned potential PET-OMat, first guess at the structure, which DFT may not use (12 atoms): 12 s on 4 vCPUs (AMD EPYC).", "Our DFT code, r²SCAN single point, 2 runs (12 atoms, 36 k-points): 5 s (light settings) and 18 s (spin-polarised) on 4 vCPUs (AMD EPYC).", "Our DFT code, r²SCAN single point, 4 runs (24 atoms, spin-polarised): from 7 s (20 k-points, light settings) to 27 s (80 k-points) on 16 vCPUs (AMD EPYC), summing to 55 s.", "Our DFT code, r²SCAN relaxation (12 atoms, 80 k-points, spin-polarised, 6 steps): 69 s on 16 vCPUs (AMD EPYC).", "Our DFT code, r²SCAN single point, 4 runs (spin-polarised): from 7 s (24 atoms, 20 k-points, light settings) to 17 s (12 atoms, 192 k-points) on 16 vCPUs (AMD EPYC), summing to 52 s.", "Our DFT code, r²SCAN single point, 4 runs (spin-polarised, light settings): from 12 s (12 atoms, 36 k-points) to 27 s (24 atoms, 18 k-points) on 4 vCPUs (AMD EPYC), summing to 68 s.", "Our DFT code, r²SCAN single point with band energies, 2 runs (24 atoms, 80 k-points, spin-polarised): 30 s (bands at 23 k-points) and 60 s (bands at 75 k-points) on 16 vCPUs (AMD EPYC).", "Together these used 78 vCPU-minutes."]}}